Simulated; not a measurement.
{"formula": "Hf2SbAs", "space_group": "R3m", "property": "electric field gradients and quadrupole couplings", "method": {"name": "r²SCAN", "program": "dft", "known_error": "In our tests on 74 crystals, 83 quadrupole couplings of various elements lay typically 10% from the measured ones, and within 25% four times in five, though small ones can be far off."}, "notes": ["The gradients are for atoms at rest. Vzz is the tensor's principal value of largest size. A coupling is the size of eQVzz/h, for the isotope's tabulated quadrupole moment Q (Stone, IAEA, INDC(NDS)-0833, 2021). A site's number counts its element's sites in the structure's order.", "Spin–orbit coupling is left out, which can move the gradients at and beside Hf and Sb. In our tests it moved some heavy elements' by next to nothing, and Bi's in Bi₂Se₃ by over half."], "caution": "Some of these results are doubtful; see the notes after them.", "structure": {"cell": {"a": 3.845, "c": 20.312}, "sites": [["Hf", "3a", 0, 0, 0], ["Hf", "3a", 0, 0, 0.1885], ["Sb", "3a", 0, 0, 0.4268], ["As", "3a", 0, 0, 0.5959]], "relaxed_in": "r²SCAN", "starting_structure": "a calculated one from the Alexandria database"}, "values": {"sites": {"Hf1": {"Vzz_1e21_V_per_m2": -2.47, "asymmetry": 0.0, "isotope": "177Hf", "quadrupole_coupling_size_MHz": 201, "highest_NQR_line_MHz": 43.1}, "Hf2": {"Vzz_1e21_V_per_m2": -2.96, "asymmetry": 0.0, "isotope": "177Hf", "quadrupole_coupling_size_MHz": 241, "highest_NQR_line_MHz": 51.7}, "Sb": {"Vzz_1e21_V_per_m2": -0.4, "asymmetry": 0.0, "isotope": "121Sb", "quadrupole_coupling_size_MHz": 5.3, "highest_NQR_line_MHz": 1.59}, "As": {"Vzz_1e21_V_per_m2": 1.77, "asymmetry": 0.0, "Vzz_axis": "along c", "isotope": "75As", "quadrupole_coupling_size_MHz": 13.3, "highest_NQR_line_MHz": 6.64}}}, "ground_state": {"method": "r²SCAN", "program": "dft", "energy_above_hull_meV_per_atom": 52, "magnetic_order": "none"}, "notes_on_the_results": {"notes": ["By Löwdin's projections, As's p orbital along the axis of Vzz holds 1.25 electrons, and the two across it 1.29 each on average. These counts move charge from anions to cations, so they compare only between sites with like neighbours, and to about 0.03 electron. In our tests an imbalance of under 0.2 electron followed the gradient poorly.", "At Hf1, Hf2 and Sb, a coarser mesh of k-points may change the gradient by up to a quarter, or by 0.04 × 10²¹ V/m² where it is small.", "The remaining notes are on the crystal's structure and ground state.", "The crystal lies 52 meV per atom above another structure of this formula, one built by analogy with a form of Hf₂SbP, in space group P6_3/mmc."]}, "run_times": {"this_property": ["r²SCAN single point with electric field gradients (4 atoms, 13,500 k-points): 92 s on 16 vCPUs (Intel Xeon).", "r²SCAN single point with electric field gradients (4 atoms, 4,624 k-points): 1.7 min on 4 vCPUs (Intel Xeon).", "r²SCAN single point (4 atoms, 2,916 k-points): 33 s on 4 vCPUs (AMD EPYC).", "Together these used 34 vCPU-minutes."]}}